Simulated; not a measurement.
{"formula": "MgTiSiO5", "space_group": "Cc", "property": "Seebeck coefficient against doping and temperature", "of": {"carriers": "electrons"}, "method": {"name": "Boltzmann equation at a constant relaxation time, on r²SCAN's bands with spin–orbit coupling", "program": "The DFT code and BoltzTraP2 26.3.1", "known_error": "In our only tests with gaps over 1 eV in r²SCAN, on three oxides and TiCoSb, whose gaps reach 2.2 eV, it fell short of all 14 measured coefficients, typically by a third."}, "notes": ["BoltzTraP2 interpolated the bands from 284 k-points that symmetry leaves distinct, and misses further points near the edges by about 1 meV.", "Each mass is that of one parabolic band with as many electrons and the same conductivity or Seebeck coefficient.", "The values without an axis are for grains of all orientations side by side. In so low a symmetry the axes are the conductivity's principal ones, which are found anew at each doping and temperature.", "While one sign of carrier conducts, the coefficient depends on how the relaxation time changes with energy, and not on its length. The second set of values has scattering in proportion to the density of states, which in doped crystals missed measurements by more, nearly always falling short, and sometimes had the wrong sign.", "Doping only moves the Fermi level in the static crystal's bands, which is crude at 10²¹ per cm³. Phonon drag and polarons are left out, and whether the crystal can be so doped or so heated isn't calculated.", "The remaining notes are on the crystal's structure and ground state.", "In a wide-gap oxide of Ti, V, Nb, Ta, Mo or W, the gap in r²SCAN is typically 0 to 15% below the measured edge of absorption, by our tests."], "caution": "Some of these results are doubtful; see the notes after them.", "values": {"net_doping_per_cm3": [1e+18, 1e+19, 1e+20, 1e+21], "seebeck_coefficient_microvolt_per_K": {"300 K": [-682, -485, -292, -131], "600 K": [-793, -595, -398, -211], "900 K": [-853, -655, -457, -263]}, "seebeck_coefficient_with_scattering_by_density_of_states_microvolt_per_K": {"300 K": [-604, -406, -214, -58], "600 K": [-711, -512, -316, -132], "900 K": [-783, -585, -387, -198]}, "seebeck_coefficient_by_axis_microvolt_per_K": {"best conducting": {"300 K": [-689, -491, -298, -139], "600 K": [-799, -600, -403, -215], "900 K": [-858, -659, -461, -267]}, "second": {"300 K": [-670, -472, -276, -97], "600 K": [-767, -569, -372, -186], "900 K": [-827, -629, -431, -239]}, "third": {"300 K": [-654, -456, -263, -105], "600 K": [-776, -578, -382, -201], "900 K": [-839, -640, -443, -250]}}, "conductivity_over_relaxation_time_1e18_per_ohm_m_s": {"300 K": [0.009, 0.09, 0.89, 7.7], "600 K": [0.0062, 0.062, 0.62, 5.6], "900 K": [0.0045, 0.045, 0.45, 4.2]}, "conductivity_over_relaxation_time_by_axis_1e18_per_ohm_m_s": {"best conducting": {"300 K": [0.021, 0.21, 2.0, 18], "600 K": [0.015, 0.15, 1.5, 14], "900 K": [0.011, 0.11, 1.1, 10]}, "second": {"300 K": [0.0035, 0.035, 0.34, 2.5], "600 K": [0.002, 0.02, 0.2, 1.6], "900 K": [0.0013, 0.013, 0.13, 1.2]}, "third": {"300 K": [0.003, 0.03, 0.28, 2.0], "600 K": [0.0017, 0.017, 0.16, 1.4], "900 K": [0.0011, 0.011, 0.11, 1.0]}}, "fermi_level_above_the_conduction_band_bottom_eV": {"300 K": [-0.14, -0.08, -0.02, 0.07], "600 K": [-0.35, -0.23, -0.11, 0.02], "900 K": [-0.59, -0.42, -0.23, -0.05]}, "conductivity_mass_in_electron_masses": {"300 K": [3.1, 3.1, 3.2, 3.7], "600 K": [4.5, 4.5, 4.6, 5.1], "900 K": [6.2, 6.3, 6.3, 6.7]}, "seebeck_mass_in_electron_masses": {"300 K": [4.3, 4.3, 4.4, 5.1], "600 K": [5.1, 5.1, 5.1, 5.3], "900 K": [5.4, 5.4, 5.4, 5.4]}, "highest_power_factor_over_relaxation_time_1e10_W_per_m_K2_s": {"300 K": 13, "600 K": 25, "900 K": 29}, "doping_at_that_power_factor_per_cm3": {"300 K": 1e+21, "600 K": 1e+21, "900 K": 1e+21}, "seebeck_coefficient_at_that_power_factor_microvolt_per_K": {"300 K": -131, "600 K": -211, "900 K": -263}, "gap_of_these_bands_eV": 3.45}, "structure": {"cell": {"a": 6.817, "b": 8.139, "c": 7.076, "beta": 115.12}, "sites": [["Mg", "4a", 0, 0.1771, 0], ["Ti", "4a", 0.0668, 0.5108, 0.3018], ["Si", "4a", 0.0835, 0.1583, 0.5641], ["O", "4a", 0.0221, 0.2549, 0.7336], ["O", "4a", 0.0647, 0.4149, 0.0656], ["O", "4a", 0.1728, 0.2883, 0.4447], ["O", "4a", 0.2486, 0.0078, 0.681], ["O", "4a", 0.3795, 0.447, 0.901]], "relaxed_in": "r²SCAN", "starting_structure": "a calculated one from the Alexandria database"}, "ground_state": {"method": "r²SCAN", "program": "dft", "energy_above_hull_meV_per_atom": 62, "magnetic_order": "none"}, "notes_on_the_results": {"notes": ["The bands have a gap of 3.45 eV, against a gap of 3.45 eV without spin–orbit coupling.", "Within 0.3 eV of their bottom, the conduction bands have minima at Γ (one valley), at the zone-boundary point k = (0, 1, 0) (one valley, 0.16 eV higher), at the zone-boundary point k = (0.5, 0.5, 0) (2 valleys, 0.23 eV higher) and at Γ (one valley, in one spin–orbit branch, 0.27 eV higher). Here k is in the reciprocal axes of the conventional cell. Valleys with a barrier of under 15 meV between them count as one. Where the coupling parts the spins, a valley that is named for a point may lie beside it.", "The highest power factor is sought among the dopings of 10¹⁷ to 10²¹ per cm³ that give the coefficient the carriers' own sign, and leave the Fermi level within 0.5 eV of the gap. At 300, 600 and 900 K it is still rising at one of those limits.", "The remaining notes are on the crystal's structure and ground state.", "The crystal's relaxation moved far from the starting structure."]}, "run_times": {"this_property": ["r²SCAN+SOC single point with band energies, 2 runs (16 atoms, 63 k-points): 31 s (bands at 72 k-points) and 83 s (bands at 252 k-points) on 16 vCPUs (Intel Xeon).", "BoltzTraP2, band interpolation and Boltzmann transport (16 atoms, 30 bands, 284 irreducible k-points): 11 s on 4 vCPUs (Intel Xeon).", "BoltzTraP2, band interpolation and search for valleys (16 atoms, 30 bands, 284 irreducible k-points): 5 s on 4 vCPUs (Intel Xeon).", "Together these used 31 vCPU-minutes."]}}